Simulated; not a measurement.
{"property": "adsorption energy", "adsorbate": "CoCp(CO)2", "adsorbate_name": "dicarbonyl(cyclopentadienyl)cobalt", "adsorbate_formula": "C7H5CoO2", "surface": "bare amorphous InGaZnO₄", "definition": "The energy of the slab with one adsorbate, less those of the relaxed clean slab and the free adsorbate, so that a negative one means binding. It has no zero-point, thermal or spin–orbit term.", "method": "Plane-wave PAW DFT, with a dipole correction and Gaussian smearing of 0.01 eV, extrapolated to none. r²SCAN+rVV10 relaxed the slabs at a cutoff of 570 eV with the Γ point. rev-vdW-DF2, RPBE-D3, HSE06-D3 and ωB97M-V are self-consistent single points on those structures, at 510 eV (570 for ωB97M-V). D3 is the dftd3 library's, with zero damping for RPBE and Becke–Johnson damping for HSE06. The free adsorbate is in a box, at Γ, relaxed from a conformer that the learned potential OrbMol chose. The DFT code's cutoffs are the middle of a smooth edge, and its single points have its search for lower electronic states. The slab's runs have no spin, and that with the adsorbate was tested for a magnetic state.", "slab": "The slab was cut from a glass that the learned potential PET-MAD-S 1.6 quenched from the melt, and that r²SCAN+rVV10 relaxed to zero stress. Its lower part is held, and carries three split water molecules. That potential placed the water, and annealed the slab, and r²SCAN+rVV10 then chose among several forms. Its cell has 51 O, 12 Zn, 12 In, 12 Ga and 6 H, and one adsorbate on one side, which is 0.86 per nm².", "search": "The learned potential PET-MAD with D3 and another learned potential proposed poses from 240 starts and 48 further moves. DFT took a few steps in 14 trials, and went on to relax 3. The search was for the whole molecule, and didn't look for its reactions, whose products may lie much lower. A further search with PET-MAD, from 80 more starts, let the molecule's ligands slip on its metal, and DFT's trials include its best whole poses. Starts were put in contact, so a barrier may lie between the gas and a structure here.", "known_errors": "Against 25 measured energies of small molecules on bare MgO, TiO₂ and ZnO, r²SCAN+rVV10 passed our check. It missed them by 0.12 eV on average (20% of their mean), always binding too strongly, and changes between like cases by 0.08 eV (23%). The other methods' errors in the energies were 9% in rev-vdW-DF2, 17% in RPBE-D3, 24% in HSE06-D3 and 19% in ωB97M-V. None of those adsorbates had Co, so this case counts as unchecked. In 76 adsorptions of molecules on silicon and, less often, its oxide and nitride, mostly weak ones, the mean differences from our values corrected to CCSD(T) were 8% (0.05 eV) for r²SCAN+rVV10, 10% for rev-vdW-DF2, 12% for ωB97M-V, 15% for RPBE-D3 and 17% for HSE06-D3. In 70 random cases, two searches that were at least as thorough as this one differed by over 0.05 eV in five (by up to 1.2 eV, or about 50%), and in a sixth only one of them found a minimum with the molecule whole. So a lower structure is missed in a few per cent or more. In 25 cases, 1.3 to 2 times the area moved the energy by 0.02 eV on average (1%), and 0.19 at most. In 27 cases on nine crystalline faces, a slab half as thick again moved it by 0.01 eV on average (1%) and 0.08 at most, but on rutile TiO₂(110) the thickness moved it by up to 0.3 eV (12%). ", "notes": ["This is one patch of 1.2 nm² of one glass, whose sites differ from each other and from other patches'."], "adsorption_energy_eV": {"r²SCAN+rVV10": -2.43, "rev-vdW-DF2": -1.97, "RPBE-D3": -1.78, "HSE06-D3": -2.39, "ωB97M-V": -2.34}, "agreement": "The 5 functionals agree on the sign. They span 0.65 eV, or 27% of r²SCAN+rVV10's value.", "in_r²SCAN+rVV10": {"geometry": {"about": "A bond here is a distance within 0.4 Å of the sum of two covalent radii, or 0.3 Å with H.", "binding": "Its Co is bonded to 1 Ga of the surface; 1 of its C is bonded to 1 O of the surface; 1 of its O is bonded to 1 Zn of the surface. Within the slab 1 Ga–O bond opened.", "bonds_to_the_surface": {"adsorbate Co (which had bonds to 7 C) to surface Ga (which had bonds to 4 O)": {"ang": [2.29], "bond_index_ICOBI": [0.48]}, "adsorbate C (which had bonds to 1 Co and 1 O) to surface O (which had bonds to 2 Ga)": {"ang": [1.32], "bond_index_ICOBI": [1.2]}, "adsorbate O (which had bonds to 1 C) to surface Zn (which had bonds to 3 O)": {"ang": [2.02], "bond_index_ICOBI": [0.19]}}, "height_of_its_lowest_C_over_the_outermost_O_ang": -0.23, "its_most_changed_bonds_free_and_adsorbed_ang": {"Co–C": [[1.714, 1.893], [2.063, 2.093], [2.091, 2.069], [2.052, 2.074]], "C–O": [[1.15, 1.269], [1.15, 1.147]], "C–C": [[1.405, 1.434], [1.441, 1.418], [1.437, 1.415], [1.415, 1.426]]}, "angles_free_and_adsorbed_deg": {"at its bonded C": [[179.8], [125.2]]}, "largest_move_in_the_slab_but_for_H_ang": {"O": 1.16}, "shortest_distance_to_its_periodic_images_ang": 5.32}, "parts_of_the_energy_eV": {"straining_the_slab": 3.86, "straining_the_adsorbate": 2.12, "between_its_periodic_images_without_the_slab": -0.01, "joining_the_two_in_those_shapes": -8.4}, "rVV10's_term_within_the_whole_eV": -0.63, "bader_charges_e": {"net_on_the_adsorbate's_atoms": 0.33, "at_its_closest_bonds_before_and_after": {"adsorbate Co (which had bonds to 7 C)": [0.67, 0.55], "surface Ga (which had bonds to 4 O)": [1.89, 1.52], "adsorbate C (which had bonds to 1 Co and 1 O)": [0.97, 1.34], "surface O (which had bonds to 2 Ga)": [-1.22, -1.24]}}, "dipole_of_the_free_adsorbate_debye": 3.1, "shift_of_the_vacuum_level_on_adsorption_eV": -0.76, "other_relaxed_structures": [{"binding": "Its Co is bonded to 1 Ga of the surface; 1 of its C is bonded to 1 O of the surface; 1 of its O is bonded to 1 Zn of the surface. Within the slab 1 Ga–O bond opened.", "closest_bonds": ["adsorbate Co (which had bonds to 7 C) to surface Ga (which had bonds to 4 O), 2.33 Å", "adsorbate C (which had bonds to 1 Co and 1 O) to surface O (which had bonds to 2 Ga), 1.32 Å"], "energy_from_the_same_zero_eV": -2.24}, {"binding": "Its Co is bonded to 1 Zn of the surface.", "closest_bonds": ["adsorbate Co (which had bonds to 7 C) to surface Zn (which had bonds to 3 O), 2.56 Å"], "energy_from_the_same_zero_eV": -1.7}], "structure": {"about": "In Å, from the slab's nearest atom, with z along the outward normal.", "cell_ang": [[10.829, 0.0, 0.0], [0.318, 10.751, 0.0], [0.0, 0.0, 32.0]], "adsorbate": ["Co -2.03 1.84 -0.08", "C -1.90 3.91 -0.03", "C -3.17 3.53 -0.56", "C -3.83 2.76 0.42", "C -2.99 2.67 1.57", "C -1.80 3.38 1.29", "H -1.16 4.50 -0.55", "H -3.55 3.81 -1.54", "H -4.79 2.27 0.29", "H -3.21 2.14 2.48", "H -0.94 3.49 1.94", "C -2.65 0.24 -0.14", "O -3.10 -0.82 -0.22", "C -0.22 1.29 -0.14", "O 0.77 2.06 -0.37"], "nearest_atoms_of_the_slab": ["O 0.00 0.00 0.00", "Zn 1.12 3.24 -1.96", "Ga -1.48 1.63 -2.30", "O -3.52 4.90 -3.84", "O -5.62 1.26 -1.99", "Ga 0.54 -0.80 -1.59", "O -1.33 6.11 -2.76", "O -3.92 6.52 -1.27", "O -0.54 3.08 -2.92", "O -0.27 0.22 -2.82", "Ga -3.16 6.51 -2.88", "O 2.50 2.03 -2.88", "Zn -6.36 2.87 -2.73", "O 1.52 5.10 -2.29", "O -6.47 4.71 -2.70", "Ga 0.42 6.55 -2.63", "In -5.86 6.24 -1.46", "In -1.43 4.47 -4.16", "O 2.39 -0.79 -1.48", "Zn -4.38 0.99 -3.43", "Zn 3.52 0.54 -1.95", "O -5.38 2.73 -4.45", "O -2.52 1.01 -3.70", "Ga -4.98 4.49 -4.92"]}}, "orbital_levels_from_the_vacuum_eV": {"about": "A thin slab's edges differ from a thick crystal's, and may be those of either face. An empty level within 1.2 eV of the vacuum is left out.", "r²SCAN+rVV10": {"clean_slab_over_the_whole_zone": {"highest_filled": -7.22, "lowest_empty": -5.28}, "free_adsorbate": {"highest_filled": -5.24, "lowest_empty": -2.22}, "with_the_adsorbate_on_the_mesh": {"highest_filled": -5.99, "lowest_empty": -4.48, "shares_of_those_on_the_adsorbate": [0.83, 0.02]}}, "HSE06": {"clean_slab_over_the_whole_zone": {"highest_filled": -8.01, "lowest_empty": -4.99}, "free_adsorbate": {"highest_filled": -5.78, "lowest_empty": -1.35}, "with_the_adsorbate_on_the_mesh": {"highest_filled": -6.62, "lowest_empty": -4.2, "shares_of_those_on_the_adsorbate": [0.76, 0.02]}}}, "runs_below": "They are those on the slab with its adsorbate, and any that ran out of memory. The references' had like inputs, and are left out with their warnings. The first steps were stopped after six on purpose, which the DFT code can call a failure.", "run_times": ["relaxations with a learned potential, and not DFT (108 atoms): 40 s on one shared H100.", "search for poses with the learned potential PET-MAD-S 1.6.0 and D3, 2 runs (108 atoms): 946 to 1,631 s each on 16 vCPUs (AMD EPYC, Intel Xeon).", "r²SCAN+rVV10 first steps from several poses in the DFT code, 4 runs (108 atoms): 295 to 801 s each on 8 vCPUs (AMD EPYC, Intel Xeon).", "r²SCAN+rVV10 relaxation, 4 runs (108 atoms): 133 to 574 s each on 8 vCPUs (AMD EPYC, Intel Xeon).", "r²SCAN+rVV10 single point, 3 runs (108 atoms): 238 to 633 s each on 8 vCPUs (AMD EPYC, Intel Xeon).", "rev-vdW-DF2 and RPBE single points (108 atoms): 62 s on 8 vCPUs (Intel Xeon).", "HSE06 single point (108 atoms): 527 s on 8 vCPUs (Intel Xeon).", "run in the DFT code that needed more memory: 850 s on 8 vCPUs (Intel Xeon).", "ωB97M-V single point (108 atoms): 1,137 s on 16 vCPUs (Intel Xeon)."]}